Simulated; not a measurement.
{"formula": "Rb2ThCl8", "space_group": "C2/m", "property": "relaxed structure and formation energy", "method": {"name": "r²SCAN+rVV10", "program": "our DFT code"}, "notes": ["The values with spin–orbit coupling rest on a further run, with no atom moved. All the others leave it out. In our tests on ThN and ThTe, the coupling raised the formation energy by 0.01 eV per atom in our DFT code, but by 0.06 and 0.03 in VASP.", "The hull is built from a list of measured and predicted phases of these elements, in the same method. Most of those were relaxed by a learned potential and then loosely by DFT, which in a few left the potential's cell as it was.", "In our tests the cohesive energies of Th to Cm missed by up to 1 eV per atom.", "A label such as Cl1 counts that element's sites, in the structure's order.", "The formation energy is relative to bcc Rb, fcc Th and Cl₂ molecules.", "Thorium has no stable isotope, so this crystal is radioactive.", "The gap of a halide in r²SCAN+rVV10 is typically 25 to 35% too narrow, by our tests."], "caution": "Some of these results are doubtful; see the notes after them.", "structure": {"cell": {"a": 10.344, "b": 9.219, "c": 8.367, "beta": 112.86}, "sites": [["Rb", "4i", 0.2398, 0, 0.6218], ["Th", "2a", 0, 0, 0], ["Cl", "4i", 0.2634, 0, 1.0122], ["Cl", "4i", 0.4291, 0, 0.3733], ["Cl", "8j", 0.0706, 0.1938, 0.2618]], "relaxed_in": "r²SCAN+rVV10", "before_relaxation": {"source": "a calculated one from the Alexandria database", "space_group": "C2/m", "cell": {"a": 12.808, "b": 9.68, "c": 8.086, "beta": 118.7}, "sites": [["Rb", "4i", 0.2748, 0, 0.6477], ["Th", "2a", 0, 0, 0], ["Cl", "4i", 0.2101, 0, 0.9961], ["Cl", "4i", 0.424, 0, 0.3712], ["Cl", "8j", 0.0868, 0.1926, 0.2746]]}}, "values": {"formation_energy_eV_per_atom": -2.039, "energy_above_hull_meV_per_atom": 73, "cohesive_energy_eV_per_atom": 3.72, "band_gap_eV": 3.2, "gap_is_direct": true, "least_direct_gap_eV": 3.2, "density_g_per_cm3": 3.1, "volume_Å3_per_atom": 33.42, "magnetic_order": "none", "formation_energy_with_spin_orbit_eV_per_atom": -2.04, "band_gap_with_spin_orbit_eV": 3.19, "least_direct_gap_with_spin_orbit_eV": 3.19, "dimensions_of_bonding": 3, "is_polar": false, "nearest_neighbours_Å": {"Cl–Cl": 2.06, "Th–Cl": 2.69, "Rb–Cl": 3.18}, "neighbours": {"Rb": "9 Cl (7 at 3.18 to 3.41 and 2 at 4.11 Å) [3 more Cl at 4.85 to 4.94 Å]", "Th": "6 Cl (2 at 2.69 and 4 at 2.70 Å) [ThCl₆ octahedron, angles 83 to 97°]", "Cl1": "1 Th at 2.69 Å and 1 Rb at 3.18 Å", "Cl2": "1 Cl at 2.06 Å and 2 Rb at 3.37 and 3.41 Å", "Cl3": "1 Th at 2.70 Å and 3 Rb (1 at 3.35, 1 at 3.36 and 1 at 4.11 Å)"}, "lowest_mixture_of_other_formulas": [{"formula": "Rb2ThCl6", "space_group": "C2/c", "share_of_atoms": 0.818, "formation_energy_eV_per_atom": -2.536, "structure_is_by_analogy": true}, {"formula": "Cl2", "space_group": "Cmce", "share_of_atoms": 0.182, "formation_energy_eV_per_atom": -0.207, "structure_is_from": "the Materials Project"}], "energy_above_that_mixture_meV_per_atom": 73}, "notes_on_the_results": {"notes": ["DFT reaches this structure both by itself and after a learned potential has taken the relaxation's first steps. No distortion of lower symmetry was looked for, except any that an order of spins or orbitals brings, so the crystal may be unstable against one.", "The crystal's relaxation moved far from the starting structure.", "Another structure of this formula, one from Alexandria in space group C2/m too, is level with the crystal, and has nearly the same volume.", "No moments survive from a start with parallel spins.", "The band gap is direct, at the zone-boundary point k = (0, 0, 0.5). Here k is in the reciprocal axes of the conventional cell."], "on_the_method": {"known_error": "On compounds with a large volume per atom in our tests, it missed measured formation enthalpies by 0.06 eV per atom and volumes by 1.7% on average. Its competing phases and elements may have used any of our builds. Put on one zero, their energies agreed within 0.13 meV per atom in nine of ten, but about one magnetic run in fifty ended in another state."}}, "run_times": {"relaxation_and_ground_state": ["The learned potential PET-MAD, first guess at the structure, which DFT may not use (11 atoms): 11 s on 4 vCPUs (AMD EPYC).", "Our DFT code, r²SCAN+rVV10 single point, 3 runs (11 atoms): from 9 s (18 k-points) to 20 s (24 k-points, spin-polarised) on 4 vCPUs (Intel Xeon), summing to 47 s.", "Our DFT code, r²SCAN+rVV10 single point (11 atoms, 96 k-points): 4 s on 16 vCPUs (AMD EPYC).", "Our DFT code, r²SCAN+rVV10 relaxation, 3 runs (11 atoms): from 4 s (32 k-points, 2 steps) to 10 s (18 k-points, 9 steps) on 16 vCPUs, summing to 22 s.", "Our DFT code, r²SCAN+rVV10 relaxation (11 atoms, 18 k-points, 2 steps): 5 s on 4 vCPUs (Intel Xeon).", "Our DFT code, r²SCAN+rVV10 single point with band energies (11 atoms, 32 k-points, bands at 49 k-points): 7 s on 16 vCPUs (AMD EPYC).", "Our DFT code, r²SCAN+rVV10 single point with band energies (11 atoms, 32 k-points, bands at 5 k-points): 6 s on 4 vCPUs (Intel Xeon).", "Our DFT code, r²SCAN+rVV10+SOC single point with band energies (11 atoms, 18 k-points, bands at 11 k-points): 7 s on 16 vCPUs (AMD EPYC).", "Together these used 15 vCPU-minutes."]}}